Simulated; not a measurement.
{"property": "binding of a point defect to a dislocation", "host": "SiC", "host_structure": "4H", "dislocation": "basal 90° Shockley partial", "burgers_vector": "1/3⟨1-100⟩, 1.78 Å long", "line": "⟨11-20⟩", "glide_plane": "(0001)", "core": "Si core", "form": "glide set, with the double-period reconstruction", "defect": "As in place of Si", "series": ["Substitutes for Si, and its vacancy, at the basal 90° Shockley partial (Si core; double period) in 4H-SiC, by defect", "As in place of Si at the dislocations of 4H-SiC, by dislocation"], "definition": "The defect's energy in the perfect crystal less that at its best place found at the core, each over the same cell without it, so that a positive value means attraction. The defect is defined by the atoms added and removed, and may take any shape. The main value has the Fermi level at the middle of each method's own gap, and on each side the charge that HSE06 makes stable there, among those found. The cores' own bands keep their filling.", "cell": "A periodic cell of 896 atoms, 12.3 Å long along the line, has two straight dislocations of opposite sign, joined by a ribbon of single Shockley stacking fault. Each lies 19 Å from the nearest other, and the cell was strained to cancel its mean stress, except along the line. The two cores are chemically unlike. One dislocation takes the defect.", "method": "Plane-wave PAW DFT in our DFT code, at 0 K, with no vibrations or spin–orbit coupling. Every run has a cutoff of 330 eV (the middle of its fade, and below the program's default for many elements) and Gaussian smearing of 0.01 eV. r²SCAN relaxed the structures, at its own lattice. The values in HSE06 and a dielectric-dependent r²SCAN hybrid (15.1% exact exchange, which is 1/ε∞ in r²SCAN) are single points on those. Each supercell's energy follows our DFT code's search for lower electronic states, magnetic ones included. The reference is a perfect supercell of 896 atoms with the same length along the line. Forces are under 0.02 eV/Å, at the k-point (¼, ¼, ¼). Charged cells have Kumagai and Oba's correction, with r²SCAN's static permittivity (a mean of 10.0), and the two cells are aligned by the potential at the atoms farthest from the cores. A charge counts only where our own test finds its carriers bound to the defect, and not spread through the cell or along a core. A carrier that only a hybrid's own relaxation would trap is missed.", "search": "At the core the learned potential PET-MAD made 64 relaxations, from unlike sites and from random leaps. At each charge of the main search another learned potential relaxed 42 starts. DFT relaxed 17 structures: the lowest of those and some sites picked for their strain or bonding, and at other charges its own lowest and some with a bond opened. The perfect crystal was searched likewise, with 6 in DFT.", "known_errors": "This kind of calculation missed its small check against measurements. In Si, r²SCAN binds neutral O 44% and neutral B 90% more strongly than measured, and neutral Au 53% more weakly, though measurements average over sites. A weaker check of sites, mostly against images of nitride alloys, passed with 9 of 10: in eight cases in GaN, AlN and diamond (four from one experiment) r²SCAN puts the solute on the observed side of the core, as its size alone would, and in GaN it picks the dislocation that gathers more Al, but not the one that gathers more Mg. Binding energies in other hosts, and the charge levels, are unchecked. In 15 repeats, a cell with 1.8 times the atoms changed r²SCAN's binding by 0.025 eV (3%) on average, and by up to 0.08 eV (20%) for a charged dopant in GaAs. In 5, a longer line changed it by 0.016 eV (1%) on average. In 29 random cases, two searches from different seeds, one twice as wide and neither with exchanges of atoms, gave main values within 0.05 eV in 25. For a vacancy and an interstitial in SiC they differed by 0.6 and 0.7 eV (19 and 66%). In 6 cases the energy at some charge differed by over 0.1 eV, so the other charges and the levels are less sure. On 67 bindings in 14 semiconductors, r²SCAN in VASP differed by 0.024 eV (2%) on average, and at most by 0.18 eV (43%), for Cu in InP. That leaves out five in which VASP ended in another spin state, and those in which it gave no value. In 58 tests of r²SCAN, PBEsol and RPBE on small cells, these settings gave forces within 0.5% of those at 600 eV with the default cores.", "charge": {"at_the_core": 1, "in_the_perfect_crystal": 1}, "binding_energy_eV": {"r²SCAN": 0.95, "HSE06": 0.89, "dielectric-dependent r²SCAN hybrid": 0.95}, "agreement": "All find attraction. They span 0.06 eV, or 6% of their mean size.", "by_charge": {"+2": {"r²SCAN at the core": "3 C + 1 Si at 1.91–2.41 Å, 1.0 μB, but not stable while the clean core is neutral, so the core itself may hold these carriers", "r²SCAN in the perfect crystal": "not calculated"}, "+1": {"r²SCAN at the core": "3 C + 1 Si at 1.91–2.41 Å, 0.0 μB", "r²SCAN in the perfect crystal": "4 C at 1.92 Å, 0.0 μB", "binding_eV": {"r²SCAN": 0.95, "HSE06": 0.89}}, "0": {"r²SCAN at the core": "3 C + 1 Si at 1.94–2.40 Å, 1.0 μB", "r²SCAN in the perfect crystal": "leaves electrons in a band"}, "−1": {"r²SCAN at the core": "3 C at 1.96–1.98 Å, 0.0 μB", "r²SCAN in the perfect crystal": "leaves electrons in a band"}, "−3": {"r²SCAN at the core": "leaves electrons in a band", "r²SCAN in the perfect crystal": "not calculated"}}, "charge_levels": {"about": "Transitions between the charges that count, in eV above the perfect crystal's valence edge, so with no shallow, hydrogen-like ones. HSE06 has only the charges that r²SCAN makes stable in or near its gap, at the core or in the crystal. The core's are given only within the window in which the clean core stays neutral, as judged by the clean array's bands and by opening a bond to trap two carriers.", "r²SCAN": {"crystal's_gap": 2.61, "in_the_perfect_crystal": "none found", "window": [0.48, 2.4], "at_the_core": {"+1/0": 2.24, "0/−1": 2.32}, "binding_eV_with_the_Fermi_level_at_the_window's_ends": [0.95, 1.19]}, "HSE06": {"crystal's_gap": 3.14, "in_the_perfect_crystal": "none found", "window": [0.6, 2.91], "at_the_core": {"+1/−1": 2.69}, "binding_eV_with_the_Fermi_level_at_the_window's_ends": [0.89, 1.33]}}, "by_place": {"about": "r²SCAN's binding at each unlike place that it relaxed, with the charge +1 there and in the perfect crystal. The crystal has hexagonal and cubic sites, and the reference is the lower, so a place of the other sort includes their difference.", "columns": ["x from the core's middle (Å)", "y", "the clean site's volume (% over the crystal's)", "nearest atoms", "binding (eV)"], "rows": [[2.4, 0.6, 12.3, "3 C + 1 Si at 1.91–2.41 Å", 0.95], [-2.4, 0.6, 14.5, "3 C + 1 Si at 1.91–2.41 Å", 0.9], [0.4, 0.7, 11.1, "3 C + 1 Si at 1.91–2.38 Å", 0.79], [5.4, 10.5, 0.2, "4 C at 1.92–1.93 Å", -0.02, "between the dislocations"], [1.8, 3.1, -5.3, "4 C at 1.89–1.91 Å", -0.05]]}, "structures_in_r²SCAN": {"about": "Of the main states. Atoms are given in Å from the guest, with z along the line, and at the core y normal to (0001). The crystal's nearest neighbours are 1.89 Å apart. A Löwdin charge depends on its basis, and suits only a comparison of the two places.", "clean_core": {"period_ang": 6.16, "in_6.16_ang_of_line": {"rings_of_3_4_5_or_7_atoms": {"5": 4, "7": 8}, "atoms_without_their_four_usual_neighbours": {"Si bonded to 3 C and 1 Si": 4}}, "shortest_and_longest_bonds_ang": {"Si–C": [1.83, 2.04], "Si–Si": [2.33, 2.33]}, "least_and_greatest_bond_angle_deg": [94, 134]}, "at_the_core": {"ang_from_the_core's_middle": 2.5, "side": "the extra half-plane's (compressed)", "clean_site's_Voronoi_volume_percent_over_the_crystal's": 12.3, "clean_site's_neighbours": {"C": 3, "Si": 1}, "electron's_potential_energy_at_the_clean_site_over_the_far_atoms'_eV": 0.47, "nearest_atoms": "3 C + 1 Si at 1.91–2.41 Å", "ang_off_its_site": 0.07, "host_atoms_that_moved_over_0.3_bonds": 0, "Lowdin_charge_e": 0.82, "moment_added_to_the_cell_muB": 0.0, "charge_correction_eV": 0.07, "atoms": ["As 0.00 0.00 0.00", "C 0.23 1.90 0.13", "C 0.92 -0.78 -1.49", "C 0.77 -0.76 1.63", "Si -2.14 0.04 -1.10", "Si -0.63 2.50 -1.42", "Si 0.02 -0.12 -2.99", "Si 2.68 -0.16 -1.44", "Si -0.65 2.44 1.71", "Si 0.51 -2.66 -1.42", "Si 2.62 -0.15 1.64", "C -3.01 -0.75 0.30", "Si 2.00 2.42 0.13", "Si 0.47 -2.66 1.65", "C -0.57 -3.15 0.12", "Si 0.01 -0.12 3.21", "C -2.38 1.85 -1.34", "C -1.75 -0.76 -2.75"]}, "in_the_perfect_crystal": {"nearest_atoms": "4 C at 1.92 Å", "ang_off_its_site": 0.01, "host_atoms_that_moved_over_0.3_bonds": 0, "Lowdin_charge_e": 1.2, "moment_added_to_the_cell_muB": 0.0, "charge_correction_eV": 0.07, "atoms": ["As 0.00 0.00 0.00", "C -1.81 -0.64 0.00", "C 0.91 -0.64 1.57", "C 0.91 -0.64 -1.57", "C 0.00 1.92 0.00", "Si -0.01 0.00 3.11", "Si -0.01 0.00 -3.11", "Si -2.69 0.00 1.56", "Si 2.70 0.00 1.54", "Si -2.69 0.00 -1.56", "Si 2.70 0.00 -1.54", "Si -0.90 2.53 1.56", "Si -0.90 2.53 -1.56", "Si 1.81 2.53 0.00", "Si 0.89 -2.56 1.55", "Si 0.89 -2.56 -1.55", "Si -1.79 -2.56 0.00", "C 0.00 -3.15 0.00"]}}, "run_times": ["r²SCAN relaxation of the host alone in the dipole's cell, with a search for lower electronic states, in our DFT code (896 atoms): 516 s on 32 vCPUs (AMD EPYC).", "a search of a defect's sites and shapes, with the learned potential PET-MAD, 2 runs (896 atoms): 202 to 256 s each on 16 vCPUs (AMD EPYC, Intel Xeon).", "r²SCAN relaxation of the defect in the dipole's cell, with a search for lower electronic states, in our DFT code, 17 runs (896 atoms): 34 to 116 s each on one H100.", "relaxations with a learned potential, and not DFT, 8 runs (896 atoms): 7 to 14 s each on one shared H100.", "r²SCAN relaxation of the host after the guest has left, in the dipole's cell, with a search for lower electronic states, in our DFT code (896 atoms): 39 s on one H100.", "HSE06 single point of the defect in the dipole's cell, with a search for lower electronic states, in our DFT code, 4 runs (896 atoms): 73 to 101 s each on one H100.", "HSE06 single point of the host alone in the dipole's cell, with a search for lower electronic states, in our DFT code (896 atoms): 58 s on one H200.", "r²SCAN relaxation of carriers that the clean core traps, in the dipole's cell, with a search for lower electronic states, in our DFT code, 2 runs (896 atoms): 600 to 648 s each on 32 vCPUs (AMD EPYC).", "HSE06 single point of carriers that the clean core traps, in the dipole's cell, with a search for lower electronic states, in our DFT code (896 atoms): 62 s on one H200.", "dielectric-dependent r²SCAN hybrid single point of the defect in the dipole's cell, with a search for lower electronic states, in our DFT code (896 atoms): 92 s on one H100.", "dielectric-dependent r²SCAN hybrid single point of the host alone in the dipole's cell, with a search for lower electronic states, in our DFT code (896 atoms): 86 s on one H100.", "r²SCAN relaxation of the host alone in the perfect supercell, with a search for lower electronic states, in our DFT code (896 atoms): 455 s on 32 vCPUs (AMD EPYC).", "r²SCAN relaxation of the defect in the perfect supercell, with a search for lower electronic states, in our DFT code, 6 runs (896 atoms): 33 to 72 s each on one H100.", "HSE06 single point of the defect in the perfect supercell, with a search for lower electronic states, in our DFT code (896 atoms): 75 s on one H100.", "HSE06 single point of the host alone in the perfect supercell, with a search for lower electronic states, in our DFT code (896 atoms): 61 s on one H200.", "dielectric-dependent r²SCAN hybrid single point of the defect in the perfect supercell, with a search for lower electronic states, in our DFT code (896 atoms): 92 s on one H100.", "dielectric-dependent r²SCAN hybrid single point of the host alone in the perfect supercell, with a search for lower electronic states, in our DFT code (896 atoms): 88 s on one H100."]}